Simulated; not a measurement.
{"formula": "Sr2Ir2Cu", "space_group": "Immm", "property": "optical response and colour of a metal", "method": {"name": "r²SCAN", "program": "dft", "known_error": "In our tests on 21 metals, its reflectance near 633 nm missed the measured one by 4 percentage points in the median, but by 19 to 28 in copper, TiN and AuAl₂, and in an earlier test by 38 in VN."}, "notes": ["The spectrum is that of independent particles, without local fields or spin–orbit coupling. The free electrons' damping isn't calculated, but taken as 0.1 eV. The transitions between bands are smeared by 0.1 eV, and their lifetimes, which would smooth peaks and dips, are left out.", "A reflectance is a flat surface's at normal incidence, and the colour is that of its mirror reflection in daylight. They and ε are means over polarisations. The film is free-standing and has that mean ε, and the sunlight is AM1.5G. The sphere is far smaller than the wavelength, and a value for a range is a mean over photon energy. The dip is the lowest clear local minimum from 390 to 750 nm, and its place is only rough.", "r²SCAN puts the filled d bands of Cu too high, so any transitions from them begin too low, in a true metal by some tenths of an eV.", "The lowest plasmon is taken as the first energy at which ε₁ rises through zero with an ε₂ under 2, or under 5 if that zero is sharp. The strongest peak of energy loss can lie far higher. Over 8 eV ε₁ often grazes zero, so the plasmon can be many eV wide, and another zero could have counted. Its energy hasn't been tested against measurement."], "values": {"unscreened_plasma_energy_of_free_electrons_eV": 4.04, "least_unscreened_plasma_energy_over_polarisations_eV": 1.8, "polarisation_of_plasmon_and_onset": "along b", "lowest_plasmon_eV": 9.02, "interband_onset_eV": null, "reflectance_percent": {"450 nm": 45, "550 nm": 45, "633 nm": 44, "650 nm": 46}, "permittivity_at_633_nm": {"ε1": 0.65, "ε2": 11}, "dip_in_reflectance": {"wavelength_nm": 600, "reflectance_percent": 43}, "interband_ε2": {"0.5 eV": 32, "0.75 eV": 24, "1 eV": 17, "1.25 eV": 21, "1.5 eV": 21, "2 eV": 11, "3 eV": 11, "5 eV": 6.5}, "colour_CIELAB": {"L*": 73, "a*": -2, "b*": -1, "C*": 2}, "sunlight_absorbed_by_an_opaque_piece_percent": 50, "daylight_through_a_10_nm_film_percent": 35, "width_of_hyperbolic_range_eV": 0.21, "absorption_of_a_small_sphere_in_water_um2_per_um3": {"400 to 700 nm": 14, "700 to 1350 nm": 4.8}, "mean_interband_ε2_from_800_to_2500_nm": 22}, "structure": {"cell": {"a": 4.583, "b": 5.055, "c": 9.634}, "sites": [["Sr", "4i", 0, 0, 0.3093], ["Ir", "4g", 0, 0.255, 0], ["Cu", "2b", 0, 0.5, 0.5]], "relaxed_in": "r²SCAN", "starting_structure": "a calculated one from the Alexandria database"}, "ground_state": {"method": "r²SCAN", "program": "dft", "energy_above_hull_meV_per_atom": 15, "magnetic_order": "none"}, "notes_on_the_results": {"notes": ["The free electrons' plasma energy is 4.04 eV (2.1 along a, 6.4 along b and 1.8 along c). The plasmon is given for light polarised along b, where the crystal conducts best. With the transitions between bands, the lowest plasmon lies at 9.02 eV, where that polarisation's ε₁ rises through zero and ε₂, with the free electrons' part, is 1.4.", "Up to 8 eV, the mean ε₂ of the transitions between bands has local peaks of 32 at 0.5 eV and 22 at 1.4 eV. For light polarised along b, the ε₂ of the transitions between bands is already over 1 at 0.3 eV, the lowest energy that is looked at, so no onset is given. A clear window, in which it stays under 1 just above the plasmon, is looked for only where the plasmon lies under 5 eV.", "At 633 nm, by axis, ε is −2.1 + 13i along a, −4.6 + 16i along b and 8.6 + 3.9i along c. Depending on the polarisation, it reflects 50% along a, 56% along b and 27% along c, a contrast of 29 points.", "The absorption of a small sphere of it in water has no strong, clear peak between 0.5 and 5 eV, but rises to 79 μm² per μm³ by 5 eV. The sphere's plasmon needs ε₁ near −3.5 and a small ε₂.", "From 0.89 eV to 1.10 eV the crystal is hyperbolic: ε₁ is negative for one polarisation and positive for another, and in both larger in size than ε₂. The loss matters least at 1.00 eV, where ε is 19 + 22i along a, −33 + 27i along b and 7.9 + 6.6i along c. Its lower end is set by the positive ε₁, and just beyond it ε is 6.6 + 6.7i along c. Its upper end is set by the negative ε₁, and just beyond it ε is −24 + 24i along b."]}, "run_times": {"this_property": ["r²SCAN single point with independent-particle optics (5 atoms, 600 k-points, 53 empty bands, k·p interpolation between the k-points): 21 min on 4 vCPUs (Intel Xeon 6975P-C)."]}}